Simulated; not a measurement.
{"subject": "Diffusion of one Cl adatom on fcc Co(100)", "series": ["Adatoms on fcc Co(100), in which the adatom changes", "Cl adatoms on metals' fcc (100) faces, in which the substrate's metal changes"], "substrate": "The cell has Co₈₀ and one adatom, in 10.06 × 10.06 Å at 90°, and is 22.8 Å high. It was cut from the fcc crystal (a = 3.557 Å in RPBE), with close-packed rows along x, and its lowest 32 atoms are held. In RPBE the slab's moments of over 0.3 μB are all parallel. The clean slab was relaxed in each semilocal method, also from one random shake, which found nothing lower by over 0.02 eV. No other reconstruction was tried, whatever the real face does.", "method": {"RPBE": "Plane-wave PAW in the DFT code, with a cutoff of 420 eV (the middle of a smooth one), 3 × 3 k-points centred on Γ, Gaussian smearing of 0.15 eV extrapolated to zero, and a dipole correction. Spin is collinear, with a free moment. Each site and saddle is converged to 0.03 eV/Å on DFT's own forces, and each saddle's DFT curvature along its path is negative or nearly zero, unless a doubt says otherwise. Forces had an SCF tolerance of 1e-6 eV an atom, which is looser than the default. Each energy had the default, and the program's search for lower electronic states. In a magnetic slab that search keeps the order of the slab's moments.", "r²SCAN+rVV10": "Converged in the same way at its own lattice constant (-1.5%), with a cutoff of 510 eV. Its points began at RPBE's, and it had no search of its own for other sites or paths.", "search": "The learned potential PET-OMat-S v1.0.0, corrected to this case's 9 RPBE points, proposed the structures. From 5 unlike places it found 1 site and traced 1 path between sites. Exchange with the surface's atoms isn't covered. Every energy here is DFT's, but which sites a saddle joins, and the stability of each point in other directions, rest on that corrected potential.", "left_out": "The energies have no zero-point or thermal part, and no spin–orbit coupling. The cell is neutral, and the surface has no defects but those named."}, "known_errors": ["Against 87 measured barriers on flat faces, mostly of metals, r²SCAN+rVV10's median error is 26% (0.08 eV), more often too high than too low, which misses our mark of 20%. Between cases that share an adatom or a substrate and differ by over 0.1 eV, it has the right order in 169 of 186 pairs, with a mean error of 47% of the mean difference. The measurements have errors too, and those of different laboratories sometimes differ severalfold. On the 67 that all three have, the median errors are 25% in r²SCAN+rVV10, 26% in PBEsol and 19% in RPBE.", "Against 26 measured adsorption energies of metal atoms, nearly all on metals, r²SCAN+rVV10's median error is 26% (0.53 eV; always guessing the measured median gives 15%), and it binds too strongly in 21. That misses our mark of 10%.", "A harder search from other starts, begun on another potential, was made for 24 random cases of this sort. It changed none of 31 barriers by over 0.03 eV, and 2 more had a value in only one of the searches. Rearranged structures are only met by chance, and it met one over 0.1 eV below the usual search's lowest in 1 of those cases. In one its lowest site was 1.6 eV (20%) higher.", "In 15 random cases on flat metals, two more layers with a finer k-mesh and more vacuum changed barriers by a mean of 0.01 eV (2% of their mean size) and at most 0.03 eV, and adsorption energies by a mean of 0.04 eV (1% or less of their mean size) and at most 0.14 eV. In 1 case the larger cell gave no barrier. In one more the two cells' lowest sites were unlike structures, 2.8 eV apart.", "In 11 random cases on flat metals, a wider cell changed barriers by a mean of 0.01 eV (3% of their mean size) and at most 0.07 eV, and adsorption energies by a mean of 0.04 eV (1% of their mean size) and at most 0.11 eV. In one more the two cells' lowest sites were unlike structures, 1.1 eV apart."], "meanings": "An adsorption energy is from the clean slab and the free atom, and is negative where the atom binds. A barrier for hopping is the highest saddle on the lowest route that was found from the adatom's lowest site to a copy of it, less that site's energy. A structure counts as rearranged, and not as a site, if an atom of the slab has left its place, or if the adatom lies over 2 Å below where it would touch the slab from above (by covalent radii).", "energies_eV": {"barrier for hopping, in the easiest direction": {"RPBE": 0.081, "r²SCAN+rVV10": 0.104}, "adsorption energy": {"RPBE": -3.359, "r²SCAN+rVV10": -3.904}}, "rates_per_second": {"about": "At 25, 100, 250 and 400 °C, for crossing one copy of that saddle from the site that its barrier counts from, by transition-state theory with no tunnelling or recrossing. Every method takes RPBE's prefactors, which treat the adatom alone, on a held slab, as a quantum harmonic oscillator. The prefactors haven't been checked against measurements, and an error of 0.1 eV in a barrier changes a rate 49-fold at 25 °C and 5.6-fold at 400 °C.", "hopping, in the easiest direction": {"prefactor": "9.4e11, 9.5e11, 9.6e11, 9.6e11 (from vibrations of 2.1, 2.1 and 5.4 THz at the site, and 3.5 and 6.6 THz across the saddle)", "note": "The barrier is under 3 kT from 100 °C in RPBE, and from 250 °C in r²SCAN+rVV10. The motion is then no longer by separate hops, and the rate is only a scale.", "RPBE": "4.0e10, 7.7e10, 1.6e11, 2.4e11", "r²SCAN+rVV10": "1.6e10, 3.7e10, 9.5e10, 1.6e11"}}, "routes_in_RPBE": {"barrier for hopping, in the easiest direction": "Routes of this height span the whole plane. On the corrected potential one of them has 1 move, of 2.5 Å, and advances by (-2.5, 0.0) Å."}, "sites_and_saddles_in_RPBE": {"lowest site": {"place": "a fourfold hollow", "nearest_neighbours_A": "4 Co at 2.51", "height_over_the_clean_slab's_outermost_atom_A": 1.78, "most_displaced_atom_of_the_slab": "Co, by 0.04 Å", "adatom's_Bader_charge_e": -0.58, "adatom's_Hirshfeld_moment_muB_along_the_top_layer's": 0.11, "change_in_the_work_function_eV": 0.08, "atoms_around_the_adatom_A": "Cl 0.00 0.00 0.00; Co 1.27 -1.27 -1.75; Co 1.27 1.27 -1.75; Co -1.27 1.27 -1.75; Co -1.27 -1.27 -1.75; Co 0.00 0.00 -3.52"}, "saddle of the hop": {"energy_over_the_lowest_site_eV": 0.081, "place": "a bridge", "nearest_neighbours_A": "2 Co at 2.33", "height_over_the_clean_slab's_outermost_atom_A": 2.03, "most_displaced_atom_of_the_slab": "Co, by 0.08 Å", "adatom's_Bader_charge_e": -0.57, "adatom's_Hirshfeld_moment_muB_along_the_top_layer's": 0.1, "change_in_the_work_function_eV": 0.23, "adatom's_rough_share_of_the_motion_along_the_path": 1.0, "atoms_around_the_adatom_A": "Cl 0.00 0.00 0.00; Co 1.28 -0.01 -1.95; Co -1.28 -0.01 -1.95; Co 1.27 2.54 -2.04; Co -1.27 2.54 -2.04; Co 1.27 -2.56 -2.04; Co -1.27 -2.56 -2.04; Co 0.00 1.23 -3.72; Co 0.00 -1.25 -3.72"}}, "clean_surface": {"work_function_eV": {"RPBE": 4.36, "r²SCAN+rVV10": 4.43}, "top_layer's_d_band_centre_from_the_Fermi_level_eV": {"RPBE": {"Co": -1.45}}, "largest_Hirshfeld_moment_of_an_atom_muB": {"RPBE": 1.9, "r²SCAN+rVV10": 1.97}}, "free_atom": {"moment_muB": {"RPBE": 1.0, "r²SCAN+rVV10": 1.0}}, "run_times": ["r²SCAN+rVV10 relaxation of a bulk metal in the DFT code (1 atoms): 13 s on 8 vCPUs (AMD EPYC).", "r²SCAN+rVV10 relaxation of a clean slab (80 atoms): 447 s on 16 vCPUs (AMD EPYC).", "RPBE relaxation of a bulk metal in the DFT code (1 atoms): 6 s on 8 vCPUs (AMD EPYC).", "RPBE relaxation of a clean slab, 2 runs (80 atoms): 51 to 376 s each on 16 vCPUs (AMD EPYC, Intel Xeon).", "search for sites and paths on the learned potential PET-OMat-S v1.0.0 (81 atoms): 47 s on 8 vCPUs (Intel Xeon).", "RPBE single points that steer the search in the DFT code, 2 runs (81 atoms): 15 s each on one H100.", "search for sites and paths on the learned potential PET-OMat-S v1.0.0, corrected to the DFT points so far, 2 runs (81 atoms): 103 to 162 s each on 8 vCPUs (AMD EPYC, Intel Xeon).", "RPBE points that settle a minimum, and its search for lower states, in the DFT code (81 atoms): 57 s on one H100.", "RPBE points that settle a saddle, and its search for lower states, in the DFT code (81 atoms): 40 s on one H100.", "RPBE single point of a clean slab, with the search for lower states, in the DFT code (80 atoms): 361 s on 16 vCPUs (AMD EPYC).", "RPBE states of a free atom in the DFT code (1 atoms): 31 s on 8 vCPUs (AMD EPYC).", "RPBE single points for the adatom's vibrations in the DFT code, 2 runs (81 atoms): 26 to 35 s each on one H100.", "r²SCAN+rVV10 single point of a clean slab, with the search for lower states, in the DFT code (80 atoms): 563 s on 16 vCPUs (Intel Xeon).", "r²SCAN+rVV10 states of a free atom in the DFT code (1 atoms): 708 s on 8 vCPUs (Intel Xeon).", "r²SCAN+rVV10 points that settle a minimum, and its search for lower states, in the DFT code (81 atoms): 53 s on one H100.", "r²SCAN+rVV10 points that settle a saddle, and its search for lower states, in the DFT code (81 atoms): 58 s on one H100."]}